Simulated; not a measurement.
{"formula": "In3PuCl6", "space_group": "P2_1/c", "property": "orbital make-up of the electronic states", "method": {"name": "r²SCAN+U (U = 1 eV on Pu), with Löwdin's projections of the states", "program": "dft", "known_error": "We haven't tested it with a U on an f shell, and without a U another choice of orbitals often changes a share by 10 to 60% of itself, and typically moves a centre by 0.1 eV, or by 0.3 for an early metal's d and 0.7 for a metal's p."}, "notes": ["The DFT code projects the states on free atoms' orbitals, made orthogonal by Löwdin's method, and our own script averages over energy, so counts and shares are approximate.", "A shell's centre is the mean energy of the middle 80% of its filled states, over all its element's atoms, and its marks are the means around their 10% and 90% points. Its count includes its share of the bonds, so a formally empty shell has one too.", "Energies are from the valence-band top, and states are counted down to −12 eV, or −17 for In 5s, In 5p, Pu 6d and Cl 3p. A shell may have gaps between its marks, so its centre is a mean and needn't be a level. Weight in a distant band can pull a mark far out, and the centre too.", "The U lowers the filled states of the shell that it acts on and raises the empty ones, so these figures depend on its size.", "In reality the 5f states of Pu are much changed by spin–orbit coupling and by correlation, which are left out, so their figures are only a rough guide.", "The shares of the highest filled and the lowest empty state are means over any states that are degenerate with them. Those within 0.3 eV can differ, since a flatter band nearby can outweigh that state.", "The rest of the states lies in shells that aren't named, such as most elements' outer s, or in no orbital, as between the atoms. Most metals' empty p shells aren't projected on, so their neighbours' counts and shares take in part of that weight.", "The d shell of Pu is wide enough to take in part of the neighbours' states, so its weight in the filled states can be too high.", "These states are calculated without spin–orbit coupling, which would split In 5p.", "The remaining notes are on the crystal's structure and ground state.", "With spin–orbit coupling a gap in r²SCAN+U is usually too narrow, so it needn't be nearer the real one than the gap without.", "r²SCAN+U can choose the wrong magnetic order, or give one to a crystal that really has none."], "caution": "The crystal's structure or ground state is in some doubt; see the notes after the results.", "structure": {"cell": {"a": 7.277, "b": 8.47, "c": 12.169, "beta": 120.42}, "sites": [["In", "2a", 0, 0, 0], ["In", "4e", 0.1984, 0.0751, 0.7339], ["Pu", "2d", 0.5, 0, 0.5], ["Cl", "4e", 0.143, 0.1539, 0.4651], ["Cl", "4e", 0.253, 0.7338, 0.4146], ["Cl", "4e", 0.4178, 0.0744, 0.2611]], "relaxed_in": "r²SCAN+U (U = 1 eV on Pu)", "starting_structure": "a calculated one from the Alexandria database"}, "values": {"filled_shells": {"In 5s": {"electrons_per_atom": 1.9, "centre_eV": -2.24, "lower_mark_eV": -4.7, "upper_mark_eV": -0.5}, "In 5p": {"electrons_per_atom": 0.7, "centre_eV": null, "lower_mark_eV": null, "upper_mark_eV": -1.8}, "Pu 6d": {"electrons_per_atom": 1.8, "centre_eV": null, "lower_mark_eV": null, "upper_mark_eV": -2.3}, "Pu 5f": {"electrons_per_atom": 5.2, "centre_eV": -0.64, "lower_mark_eV": -2.3, "upper_mark_eV": -0.1}, "Cl 3p": {"electrons_per_atom": 5.4, "centre_eV": -2.91, "lower_mark_eV": -4.1, "upper_mark_eV": -1.7}}, "shares_within_0.3_eV_of_the_valence_band_top_percent": {"Pu 5f": 82, "Cl 3p": 10, "In 5s": 6, "In 5p": 1, "the rest": 1}, "shares_within_0.3_eV_of_the_conduction_band_bottom_percent": {"Pu 5f": 92, "Cl 3p": 6, "In 5p": 1, "the rest": 1}, "shares_of_the_highest_filled_state_percent": {"Pu 5f": 74, "Cl 3p": 13, "In 5s": 12, "In 5p": 1, "the rest": 1}, "shares_of_the_lowest_empty_state_percent": {"Pu 5f": 92, "Cl 3p": 4, "In 5p": 2, "the rest": 2}, "other_spins_edge_below_the_valence_band_top_eV": 0.37, "other_spins_edge_above_the_conduction_band_bottom_eV": 1.05, "top_and_bottom_have_opposite_spins": false}, "ground_state": {"method": "r²SCAN+U", "program": "dft", "energy_above_hull_meV_per_atom": 37, "magnetic_order": "ferromagnetic", "kind_of_order_is_decided_in_this_method": false}, "notes_on_the_results": {"notes": ["Part of In 5p lies far down, among the s bands, which pull its lower mark down to −15.0 eV, and can pull its centre too, which comes out at −4.81 eV, so neither is given as a value.", "Part of Pu 6d lies far down, among the s bands, which pull its lower mark down to −15.2 eV, and can pull its centre too, which comes out at −5.96 eV, so neither is given as a value.", "The remaining notes are on the crystal's structure and ground state.", "The ground state's moments on plutonium are the spins alone, without the orbital moments that spin–orbit coupling brings. The real moments on plutonium, and their order, may be quite different, or they may vanish.", "The magnetic order is undecided, since the lowest states are too close to rank with confidence. The spins lie 7.3 Å or more apart and hardly couple, so they would be paramagnetic at all but the lowest temperatures.", "The electrons with a U may settle in several states, and this is the lowest that a search found in this cell."]}, "run_times": {"this_property": ["r²SCAN+U single point with density of states (20 atoms, 36 k-points, 336-point k-mesh for the density of states, spin-polarised): 3.6 min on 16 vCPUs (Intel Xeon)."]}}